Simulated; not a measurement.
{"formula": "MgCd2ZnTe4", "space_group": "I-4", "property": "point defect", "of": {"defect": "In on Cd's site", "site": ["Cd", "2b", 0, 0, 0.5]}, "method": {"name": "HSE06 supercell at one k-point, with the atoms held where r²SCAN+rVV10 left them after a search in PBEsol, and corrected for its size", "program": "VASP 6.6.1, with our DFT code for the band gap and the permittivities, and pydefect 0.10.1 for the correction", "known_error": "Twenty donors' levels were 0.13 eV from measured ones on average, but the eight deeper than 0.1 eV were 0.3 off and the worst 1.2."}, "notes": ["Only the nearest neighbours are listed, so longer bonds may be left out.", "The remaining notes are on the crystal's structure and ground state.", "The gap in r²SCAN+rVV10 is typically 20 to 30% too narrow, by our tests.", "With spin–orbit coupling a gap in r²SCAN+rVV10 is usually too narrow, so it needn't be nearer the real one than the gap without."], "caution": "Some of these results are doubtful; see the notes after them.", "structure": {"cell": {"a": 6.387, "c": 12.766}, "sites": [["Mg", "2a", 0, 0, 0], ["Cd", "2b", 0, 0, 0.5], ["Cd", "2c", 0, 0.5, 0.25], ["Zn", "2d", 0, 0.5, 0.75], ["Te", "8g", 0.2345, 0.2593, 0.8711]], "relaxed_in": "r²SCAN+rVV10", "starting_structure": "a calculated one from the Open Quantum Materials Database"}, "values": {"host_band_gap_eV": 2.14, "stable_charges": null, "transition_levels": [{"charges": "+1/-1", "above_valence_band_eV": null, "below_conduction_band_eV": null}]}, "ground_state": {"method": "r²SCAN+rVV10", "program": "our DFT code", "energy_above_hull_meV_per_atom": 8, "magnetic_order": "none"}, "notes_on_the_results": {"notes": ["Charges from +1 to −1 were calculated, in a supercell of 48 atoms whose images lie 11.9 Å apart. There, at one mean-value k-point, away from Γ, VASP relaxed nine defect structures with PBEsol, and then, with r²SCAN+rVV10, the best at each charge that the defect held. A relaxation stops, often at its first step in the second functional, once it is predicted to gain under 4 meV more in the first or 8 meV in the second, and that gain is counted. One that runs out of steps may have up to 50 meV left. The size correction (after Kumagai and Oba) uses a static permittivity of 9.5 to 9.6 by axis. Of two sites it is on the one that is lowest at a charge of +1, by 0.04 eV in PBEsol. Its other charges were started only there, and on another site its levels may differ.", "VASP then ran HSE06 on four of the defect's structures and on the perfect cell, with the atoms held. Those are the states that were stable in r²SCAN or might become so, and the hybrid hasn't tested any other charge. The valence-band top is the perfect cell's highest level, moved by r²SCAN's step from its k-point to the true top, and the gap of 2.1 eV is HSE06's by our DFT code. These values leave out spin–orbit coupling, which narrows the ground state's gap by 0.26 eV.", "As the Fermi level rises through the gap, the defect's charge seems to go from +1 to −1. (+1/−1) isn't settled: at a charge of 0, the study in r²SCAN, with self-interaction taken out, traps its electron, and the hybrid binds it less than that study does, and by under 0.6 eV if at all, on a structure from that study. Whatever that state's energy, the charges +1 and −1 cross 2.01 eV above the valence-band top and 0.13 eV below the conduction-band bottom, so the donor level is at least that deep. The charge of −1 may not be stable at all, since the state at a charge of 0 may lie lower.", "Counting from the valence-band top, the study from r²SCAN+rVV10's energies, in the same gap, has (+1/0) at 1.78 eV; (0/−1) unsettled at 2.04 eV. That study's energy at a charge of 0 isn't plain r²SCAN's, whose self-interaction tends to spread a carrier. The trapped electron's energy is taken from its orbital, as calculated in the same structure without that carrier. Not all of that study's levels are settled.", "At a charge of +1, it has 4 Te at 2.80 Å, where Cd had 4 Te at 2.82 Å. At a charge of −1, it has 3 Te at 2.96 to 3.03 Å, 1 Mg at 3.11 Å, 1 Cd at 3.21 Å and 1 Zn at 3.29 Å, where Cd had 4 Te at 2.82 Å (of which 1 Te is now 4.32 Å away), and lies 1.9 Å off the site.", "With self-interaction taken out, the study in r²SCAN traps an electron 0.37 eV from the conduction-band bottom, at a charge of 0. Methods can differ by half an eV or more on such a carrier, even on one structure.", "These further numbers aren't settled. A state at a charge of 0 isn't counted, since a carrier is bound less than in r²SCAN with its self-interaction taken out. If it is counted, then by HSE06's own states, at +1, 0 and −1, the metastable (+1/0) lies 0.09 eV below the conduction-band bottom."]}, "run_times": {"this_property": ["Our DFT code, r²SCAN single point, 2 runs (8 atoms): 14 s (128 k-points) and 20 s (32 k-points) on 4 vCPUs.", "Our DFT code, r²SCAN single point with band energies (8 atoms, 32 k-points, bands at 49 k-points): 5 s on 16 vCPUs (AMD EPYC).", "Our DFT code, r²SCAN single point with band energies, 2 runs (8 atoms): 6 s (75 k-points, bands at 4 k-points) and 12 s (32 k-points, bands at 13 k-points) on 4 vCPUs.", "Our DFT code, HSE06 single point with band energies (8 atoms, 32 k-points, bands at 1 k-point): 43 s on 16 vCPUs (Intel Xeon).", "Our DFT code, r²SCAN DFPT Γ-point phonons, permittivity and Born charges with their ground state (8 atoms, 75 k-points, 7×7×7 k-mesh for the density and further k-points of its own for the field's response): 3.4 min on 4 vCPUs (Intel Xeon 6975P-C).", "pydefect, finite-size charge corrections, 16 runs: 2 to 4 s each on 4 vCPUs, summing to 35 s.", "Its runs, timed or not, include those on the perfect crystal, and the semilocal search for the defect's structures."]}}